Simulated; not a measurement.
{"formula": "Sr2PtO4", "space_group": "I4_1/acd", "property": "refractive index and optical absorption", "method": {"name": "r²SCAN by independent particles, moved to HSE06's gap, without excitons, local fields, phonons or spin–orbit coupling", "program": "dft", "known_error": "In our tests on 54 crystals with direct gaps over 1.2 eV, it missed the refractive index measured below the gap by 3% on average, while Abbe numbers were about a quarter too high, and absorption near the edge was often only half the measured."}, "notes": ["The onsets share the error of HSE06's gap. We have no test on such crystals, and in our tests on nine compounds of Pd, Pt or Ir without moments, none an oxide, fluoride or chloride, HSE06 missed the measured gap by 0.3 eV on average, either way.", "Coordinates of k are in the reciprocal axes of the conventional cell."], "caution": "Some of these results are doubtful; see the notes after them.", "values": {"refractive_index_at_long_wavelengths": 2.37, "electronic_permittivity": 5.6, "refractive_index_at_589_nm": 2.58, "refractive_index_at_589_nm_by_polarisation": {"across c": 2.7, "along c": 2.33}, "birefringence_at_long_wavelengths": 0.196, "birefringence_at_589_nm": 0.365, "abbe_number": null, "onset_of_direct_absorption_at_1_per_μm_eV": 2.92, "onset_above_band_gap_eV": 0.88, "onset_of_direct_absorption_at_10_per_μm_eV": 2.97, "direct_absorption_at_589_nm_per_μm": 0.0069, "efficiency_of_an_ideal_solar_cell_0.5_μm_thick_by_direct_absorption_percent": 5.5}, "structure": {"origin_choice": 2, "cell": {"a": 5.494, "c": 26.05}, "sites": [["Sr", "16d", 0, 0.25, 0.0499], ["Pt", "8a", 0, 0.25, 0.375], ["O", "16d", 0, 0.25, 0.2955], ["O", "16f", 0.1855, 0.4355, 0.125]], "relaxed_in": "r²SCAN", "starting_structure": "a calculated one from the Alexandria database"}, "ground_state": {"method": "r²SCAN", "program": "dft", "energy_above_hull_meV_per_atom": 12, "magnetic_order": "none"}, "notes_on_the_results": {"notes": ["Every transition is moved up by 1.12 eV, which makes the least direct gap 2.05 eV, as in HSE06. That is also its band gap, to within 0.02 eV.", "The transition across r²SCAN's least direct gap, at the zone-boundary point k = (0, 0, 1), is forbidden or nearly so: its Kane energy 2|p|²/m is under 0.01 eV. The first transition at that point whose mean Kane energy is 1 eV or more lies 2.57 eV higher.", "Direct absorption that is under 1 per μm, but can still matter in a thick piece, begins at the least direct gap of 2.05 eV.", "Some polarisation reaches 1 per μm at 2.74 eV, and at 2.93 eV all of them do, a spread of 0.19 eV. By axis, it is first reached at 2.93 eV across c and 2.74 eV along c.", "Up to 9 eV, the mean ε₂, smoothed by 0.1 eV, has peaks of 6.7 at 3.1 eV, 7.1 at 3.6 eV, 4.1 at 4.7 eV and 8.3 at 6.9 eV.", "Light of 589 nm lies above the direct gap, so the index there is the real part of a complex one, which we haven't tested and which can change fast with the wavelength. The mean index rises by 0.2650 from 656 to 486 nm, for an Abbe number of 6.0, which doesn't count, since the crystal absorbs at or near those wavelengths.", "Sunlight (AM1.5G) offers 13.8 mA/cm² above the band gap of 2.03 eV, of which a film 500 nm thick on a mirror, with no reflection at its front, absorbs 3.5. With only the radiative loss of a perfect absorber with that gap, a film's efficiency would be 5.5%. That is as uncertain as the absorption near the edge.", "The shift exceeds the gap that it corrects, so the strength of the absorption near the edge is uncertain. If p, d or f levels of Pt form a band edge, spin–orbit coupling mixes them, which can brighten a weak or forbidden transition, though not one that parity forbids, and can shrink the spread between polarisations.", "Spin–orbit coupling, which is left out, narrows the least direct gap by 0.16 eV, and may move the onsets by as much. The absorption at 589 nm could then be much stronger.", "The remaining notes are on the crystal's structure and ground state.", "In our tests on compounds of Rh, Ir, Pd, Pt or Au with oxygen or a halogen, so narrow a gap in r²SCAN was typically 45 to 65% narrower than HSE06's, which may itself be too wide."]}, "run_times": {"this_property": ["HSE06 single point with band energies (28 atoms, 49 k-points, bands at 3 k-points): 40 s on 16 vCPUs (AMD EPYC).", "r²SCAN single point with independent-particle optics (28 atoms, 100 k-points, 50-point k-mesh for the optics, 268 bands, k·p interpolation between the k-points): 3.0 min on 4 vCPUs (AMD EPYC).", "r²SCAN single point with independent-particle optics (28 atoms, 100 k-points, 1 k-point for the optics, 96 empty bands): 42 s on 4 vCPUs (AMD EPYC).", "Together these used 26 vCPU-minutes."]}}